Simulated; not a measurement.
{"formula": "RbTe2O6", "space_group": "Fd-3m", "property": "relaxed structure and formation energy", "method": {"name": "r²SCAN", "program": "our DFT code", "known_error": "On oxides and halides in our tests, it missed measured formation enthalpies by 0.07 eV per atom and volumes by 1% on average. Its competing phases and elements may have used any of our builds. Put on one zero, their energies agreed within 0.13 meV per atom in nine of ten, but about one magnetic run in fifty ended in another state."}, "notes": ["A learned potential took the relaxation's first steps, and DFT finished it. No distortion of lower symmetry was looked for, except any that an order of spins or orbitals brings, so the crystal may be unstable against one.", "The values with spin–orbit coupling rest on a further run, with no atom moved. All the others leave it out. In our tests on six compounds, our DFT code and VASP differed by 0.01 eV per atom on average in the coupling's effect on the formation energy.", "The hull is built from a list of measured and predicted phases of these elements, in the same method. Most of those were relaxed by a learned potential and then loosely by DFT, which in a few left the potential's cell as it was.", "The states at the Fermi level are averaged over about 0.1 eV.", "The formation energy is relative to bcc Rb, trigonal Te and O₂ molecules.", "A real form can lie above another if it is made at high pressure or temperature. DFT can also misrank two forms, as r²SCAN puts rutile above anatase, and hcp Co above bcc."], "caution": "Some of these results are doubtful; see the notes after them.", "values": {"formation_energy_eV_per_atom": -1.259, "energy_above_hull_meV_per_atom": 13, "cohesive_energy_eV_per_atom": 3.74, "band_gap_eV": 0.0, "states_at_fermi_level_per_eV_per_atom": 0.04, "unenhanced_sommerfeld_coefficient_mJ_per_K2_per_mol_of_atoms": 0.08, "density_g_per_cm3": 5.15, "volume_Å3_per_atom": 15.63, "magnetic_order": "none", "formation_energy_with_spin_orbit_eV_per_atom": -1.242, "band_gap_with_spin_orbit_eV": 0.0, "states_at_fermi_level_with_spin_orbit_per_eV_per_atom": 0.04, "dimensions_of_bonding": 3, "is_polar": false, "nearest_neighbours_Å": {"Te–O": 1.97, "Rb–O": 3.19}, "neighbours": {"Rb": "18 O (6 at 3.19 and 12 at 3.72 Å)", "Te": "6 O at 1.97 Å [TeO₆ octahedron]", "O": "2 Te at 1.97 Å (138° apart) and 3 Rb (1 at 3.19 and 2 at 3.72 Å)"}, "lowest_mixture_of_other_formulas": [{"formula": "Rb4Te8O23", "space_group": "Pnma", "share_of_atoms": 0.972, "formation_energy_eV_per_atom": -1.289, "structure_is_from": "the Materials Project"}, {"formula": "O2", "space_group": "C2/m", "share_of_atoms": 0.028, "formation_energy_eV_per_atom": -0.028, "structure_is_from": "the Materials Project"}], "energy_above_that_mixture_meV_per_atom": -5}, "structure": {"origin_choice": 2, "cell": {"a": 10.402}, "sites": [["Rb", "8a", 0.125, 0.125, 0.125], ["Te", "16d", 0.5, 0.5, 0.5], ["O", "48f", 0.4317, 0.125, 0.125]], "relaxed_in": "r²SCAN", "before_relaxation": {"source": "a calculated one from the Materials Project", "space_group": "Fd-3m", "origin_choice": 2, "cell": {"a": 10.384}, "sites": [["Rb", "8a", 0.125, 0.125, 0.125], ["Te", "16d", 0.5, 0.5, 0.5], ["O", "48f", 0.4319, 0.125, 0.125]]}}, "notes_on_the_results": {"notes": ["Through its 6 O, Te shares corners with 6 Te (Te–O–Te 138°). That count leaves out Rb.", "The crystal lies 13 meV per atom above another structure of this formula, one built by analogy with a form of KTe₂O₆, in space group C2/m. That structure has a formation energy of −1.272 eV per atom and 14.8 Å³ per atom, and is listed with 36 atoms in its primitive cell. On its own mesh of k-points, that structure's gap is 1.6 eV in r²SCAN.", "The relaxed crystal is itself among the listed phases, one from the Materials Project, and the Materials Project or the COD lists a sample in its space group.", "No moments survive from a start with parallel spins.", "It has no gap, as the valence and conduction bands overlap, by at least 0.36 eV.", "With spin–orbit coupling it has no gap, as the valence and conduction bands overlap by at least 0.33 eV. Without it there is none, as they overlap by at least 0.36 eV. The two overlaps come from different k-points, so a change in them needn't all be the coupling's.", "Its bands, in r²SCAN, touch or overlap only slightly, and that functional can close a real gap."]}, "run_times": {"relaxation_and_ground_state": ["Our DFT code, r²SCAN single point, 4 runs (18 atoms): from 6 s (4×4×4 k-mesh, light settings) to 12 s (4×4×4 k-mesh, spin-polarised, light settings) on 4 vCPUs (AMD EPYC), summing to 38 s.", "Our DFT code, r²SCAN relaxation (18 atoms, 4×4×4 k-mesh, 4 steps): 13 s on 4 vCPUs (AMD EPYC).", "Our DFT code, r²SCAN relaxation (18 atoms, 5×5×5 k-mesh, 2 steps): 6 s on 16 vCPUs (AMD EPYC).", "Our DFT code, r²SCAN single point with band energies, 2 runs (18 atoms, 5×5×5 k-mesh): 7 s (bands at 13 k-points) and 11 s (bands at 33 k-points) on 4 vCPUs (AMD EPYC).", "Our DFT code, r²SCAN single point with band energies (18 atoms, 5×5×5 k-mesh, bands at 109 k-points): 14 s on 16 vCPUs (AMD EPYC).", "Our DFT code, r²SCAN single point with density of states (18 atoms, 4×4×4 k-mesh, 8×8×8 k-mesh for the density of states): 13 s on 4 vCPUs (AMD EPYC).", "Our DFT code, r²SCAN+SOC single point with density of states (18 atoms, 4×4×4 k-mesh, 8×8×8 k-mesh for the density of states): 13 s on 16 vCPUs (AMD EPYC).", "Our DFT code, r²SCAN+SOC single point with band energies (18 atoms, 4×4×4 k-mesh, bands at 8 k-points): 10 s on 16 vCPUs (AMD EPYC).", "Together these used 17 vCPU-minutes."]}}